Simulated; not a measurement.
{"formula": "AgCuCl4", "space_group": "C2/c", "property": "effective masses", "method": {"name": "r²SCAN+rVV10 without spin–orbit coupling or phonons, as the bare bands' conductivity masses, averaged over each edge's carriers at 300 K", "program": "The DFT code and BoltzTraP2 26.3.1", "known_error": "We have no test on magnets, whose masses depend strongly on the functional."}, "notes": ["A carrier's mass is the harmonic mean over directions.", "The distance to the next band is the least at one k-point, among the states within 0.1 eV of the edge.", "The masses are averaged over magnetic domains.", "The moments are held in their order, which a real crystal may have lost at 300 K. Another order, even of nearly the same energy, can halve or double a heavy mass.", "Values are capped at 50 mₑ. A heavier mass is only rough, and the interpolation's noise can make it far too light.", "The remaining notes are on the crystal's structure and ground state.", "r²SCAN binds monovalent Cu in halides too weakly against divalent Cu and the metal, by 0.3 to 0.5 eV for each Cu atom in our tests against measurement. So it makes the real CuCl, CuBr and CuI unstable, and halides with less Cu too stable.", "Without a U, the gap in r²SCAN+rVV10 of a compound with moments on an open d shell can be several times too narrow.", "r²SCAN+rVV10 can choose the wrong magnetic order, or give one to a crystal that really has none."], "caution": "Some of these results are doubtful; see the notes after them.", "values": {"electron_mass_mₑ": 2.2, "electron_masses_by_direction_mₑ": {"along a": 0.86, "along b": 5.1, "normal to the ab plane": "over 50"}, "electron_density_of_states_mass_mₑ": 6.8, "effective_density_of_conduction_states_at_300_K_per_cm3": 4.5e+20, "distance_to_the_next_conduction_band_of_its_spin_eV": 0.0, "hole_mass_mₑ": 1.8, "hole_masses_by_direction_mₑ": {"along a": 0.71, "along b": 4.2, "normal to the ab plane": "over 50"}, "hole_density_of_states_mass_mₑ": 6.2, "effective_density_of_valence_states_at_300_K_per_cm3": 3.9e+20, "distance_to_the_next_valence_band_of_its_spin_eV": 0.0}, "structure": {"cell": {"a": 6.874, "b": 13.446, "c": 6.938, "beta": 120.29}, "sites": [["Ag", "4e", 0, 0.1759, 0.25], ["Cu", "4e", 0, 0.6784, 0.25], ["Cl", "8f", 0.2369, 0.1998, 0.7549], ["Cl", "8f", 0.2309, 0.4407, 0.7516]], "relaxed_in": "r²SCAN+rVV10", "starting_structure": "a calculated one from the Alexandria database"}, "ground_state": {"method": "r²SCAN+rVV10", "program": "dft", "energy_above_hull_meV_per_atom": 13, "magnetic_order": "antiferromagnetic"}, "notes_on_the_results": {"notes": ["Electrons: 0.86 mₑ along a, 5.08 along b and 210 normal to the ab plane, with a harmonic mean of 2.21. Their density-of-states mass, with all bands and valleys, is 6.80 mₑ. At the edge's own wavevector, the next band of its spin lies 0.02 eV higher. Among the states within 0.1 eV of the edge, that vertical distance falls to zero.", "Holes: 0.71 mₑ along a, 4.21 along b and 82 normal to the ab plane, with a harmonic mean of 1.81. Their density-of-states mass, with all bands and valleys, is 6.25 mₑ. At the edge's own wavevector, the next band of its spin lies 0.03 eV lower. Among the states within 0.1 eV of the edge, that vertical distance falls to zero.", "The gap of these bands, 0.50 eV, is well under HSE06's, 1.53, but HSE06 can overstate the gaps of such compounds, so either may be the nearer.", "The real crystal may be a metal, without these band edges.", "The magnetic cell is twice as large as the crystal's primitive cell. That folds the bands, so the next band can be the same one, brought from another wavevector.", "The remaining notes are on the crystal's structure and ground state.", "Learned potentials relaxed some other structures of this formula and put them higher, and DFT didn't calculate them, so one may still be lower.", "In its magnetic order, a distortion strains the crystal by up to 0.4% and shifts atoms by up to 0.01 Å, which is averaged out in the structure that is given."]}, "run_times": {"this_property": ["r²SCAN+rVV10 single point with band energies, 9 runs (24 atoms, 80 k-points, spin-polarised): from 42 s (bands at 2 k-points) to 3.3 min (bands at 274 k-points) on 16 vCPUs (Intel Xeon), summing to 18 min.", "BoltzTraP2, band interpolation and Boltzmann transport (24 atoms, 16 bands, 577 irreducible k-points): 8 s on 4 vCPUs (AMD EPYC).", "Together these used 4.7 vCPU-hours."]}}